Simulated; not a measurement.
{"title": "First ligand exchange, on hydroxylated bixbyite In₂O₃(111), with 3.4 bridging OH per nm²: InMe₂(dmp) binds at O–H and loses Me as CH₄", "sort": "first ligand exchange", "process": "Steps of this sort occur in a precursor's half-cycle of atomic layer deposition. These molecules and this surface are one of many combinations that were calculated for comparison, and need not be a working process.", "equation": "O–H* + InMe₂(dmp) → O–InMe(dmp)* + CH₄", "notation": "A star marks what is bound to the surface. Me is methyl and dmp is 3-dimethylaminopropyl.", "surface": "hydroxylated bixbyite In₂O₃(111), with 3.4 bridging OH per nm²", "molecules": ["InMe₂(dmp), (3-dimethylaminopropyl)dimethylindium (DADI)", "CH₄, methane"], "series": [{"series": "on several surfaces: InMe₂(dmp) binds at X–H and loses Me as CH₄", "what_changes": "the surface", "here": "hydroxylated bixbyite In₂O₃(111), with 3.4 bridging OH per nm²"}, {"series": "on hydroxylated bixbyite In₂O₃(111), with 3.4 bridging OH per nm²: a precursor of In binds at O–H and loses Me as CH₄", "what_changes": "the rest of the precursor", "here": "InMe₂(dmp)"}, {"series": "on hydroxylated bixbyite In₂O₃(111), with 3.4 bridging OH per nm²: InMe₂(dmp) binds at O–H and loses L as HL", "what_changes": "which ligand L reacts", "here": "Me"}, {"series": "on hydroxylated bixbyite In₂O₃(111), with 3.4 bridging OH per nm²: InMe₂(dmp) loses one Me after another, the first as it arrives from the gas", "what_changes": "the number of ligands already lost", "here": 0}], "method": {"slab": "The slab was cut from the bulk crystal, with 3 trilayers, of which the lowest is held. Water was split on it, at places that were sought with the learned potential PET-MAD and ranked in r²SCAN+rVV10. Its back has the same ending, which is held too. The cell has r²SCAN+rVV10's own lattice constants. For this record DFT relaxed all but the 49 held atoms of the slab's 138 (In₄₈H₁₂O₇₈), in a periodic cell of 14.32 by 14.32 Å at 120° (1.78 nm²) that is 30 Å high.", "dft": "Plane-wave PAW DFT in our DFT code, with a cutoff of 540 eV (around which the plane waves fade out), the Γ point alone, Gaussian smearing of 0.01 eV and a dipole correction. Each gas is one molecule in a box, at the same cutoff. Structures were converged on r²SCAN+rVV10's own forces, to 0.03 eV/Å unless a doubt says otherwise, by our optimiser, in which a learned potential only chooses the next point. Each energy is then a single point with a search for lower electronic states, magnetic ones included. The values in HSE06-D3(BJ), rev-vdW-DF2 and RPBE are such single points on r²SCAN+rVV10's structures, and not those methods' own minima or saddles. RPBE has no dispersion term, so can put a state that dispersion binds, as it does a large adsorbed molecule, far too high.", "search": "Paths were searched with the potential PET-MAD (PET-MAD-S 1.6, learned from r²SCAN without spin), with D3(BJ) added. From 28 choices of reacting atoms it relaxed 265 poses with the bonds half made, tried to climb from 35 of them to saddles, and drove the bonds from 20 other starts, and found 47 paths, repeats included. The choices were of these sorts: at an OH bonded to two In, with that group's own hydrogen; at an OH bonded to three In, with that group's own hydrogen; at an OH bonded to three In, with the proton of a neighbour, an OH bonded to three In; at an OH bonded to three In, with the proton of a neighbour, an OH bonded to two In; at an OH bonded to two In, with the proton of a neighbour, an OH bonded to three In; at an O atom bonded to three In, with the proton of a neighbour, an OH bonded to two In; at an OH bonded to two In, with that group's own hydrogen, from a start that also touches an O atom bonded to four In; at an OH bonded to three In, with that group's own hydrogen, from a start that also touches an OH bonded to three In; and 2 more. A second learned potential made 188 further searches for saddles and relaxed 200 poses of the adsorbed gas. 7 of the lowest paths were then tried in DFT. The record gives one that runs downhill from the gas if there is one, and otherwise the lowest, preferring those without side reactions. Each saddle has a negative curvature in DFT, and was followed down on both sides. A lower path, or another reaction altogether, may exist. Any barrier between the gas and the path's start wasn't searched for in DFT.", "zero_point_terms": "They are harmonic, from the vibrations of 16 atoms at and around the reacting bonds, with all the others held. Each is for r²SCAN+rVV10's own states, and needn't suit a method whose value is between others. None is given for a value whose free molecule isn't wholly among those atoms.", "warnings": "The optimiser's points go through the program's interface for dynamics, which can warn of a trajectory's energy whenever the search jumps to an unrelated structure. A real change of electronic state at a given structure shows against its single point, and is then listed as a doubt."}, "known_errors": ["This sort of step missed our check against measurements. Against 4 measured apparent activation energies, of silanes with silica's OH and of water with Al–CH₃, with zero-point terms added, r²SCAN+rVV10 was off by 0.27 eV on average (31% of their mean size), and too low in 2. On the same structures the error was 0.26 eV (30%) in HSE06-D3(BJ), 0.28 eV (33%) in rev-vdW-DF2, 0.48 eV (56%) in RPBE. Of 5 differences over 0.3 eV between those cases, r²SCAN+rVV10 had the right sign in 3, and was off by 0.45 eV (55%) on average. One reference was measured in supercritical CO₂, and one is our slope through two measured rates. No barrier of a metal precursor, or on a nitride, was checked. As a rough test of energies, one molecule's ligand exchanges in r²SCAN+rVV10 released this share of a whole cycle's measured heat, which includes the film's condensation: 72% for Al₂O₃.", "In 97 random steps of this kind, searched with one potential, a second search with twice the tries found a path more than 0.1 eV lower, or one with no barrier, in 16, where barriers averaged 0.9 eV. Three slower ones hadn't ended, and neither search can find a mechanism that wasn't among its routes.", "On our structures, mostly of non-metals, VASP's single points repeated 133 of r²SCAN+rVV10's barriers to 0.008 eV on average (1% of their mean size), and 159 reaction energies to 0.012 eV (1%). A finer k-mesh moved such values by under 0.01 eV on average (under 1%), and by 0.17 eV at most.", "Energies are electronic ones, extrapolated to no smearing, with no zero-point, thermal or entropy terms and no spin–orbit coupling. They hold for this slab and coverage, and the slab's size wasn't varied for this case."], "doubts": ["Some of these results are doubtful; see the notes after them."], "reacting_bonds": {"site_and_mechanism": "at an OH bonded to three In, with that group's own hydrogen, from a start that also touches an O atom bonded to three In", "bonds_to_form": ["H134–C144", "In139–O128"], "bonds_to_break": ["O128–H134", "In139–C144"], "pairs_that_the_search_drew_together": ["In139–O125"]}, "outcome": "One saddle was found on the path.", "values": [{"quantity": "barrier", "definition": "The energy of the saddle less that of the adsorbed complex. The path itself starts 0.12 eV above the latter, and no barrier between those two was calculated.", "eV": {"r²SCAN+rVV10": 0.75, "HSE06-D3(BJ)": 0.87, "rev-vdW-DF2": 0.64, "RPBE": 0.64}, "agreement": "The slab's 3 methods with dispersion span 0.23 eV, or 31% of r²SCAN+rVV10's value.", "zero_point_term_to_add_eV": {"r²SCAN+rVV10": -0.13}}, {"quantity": "saddle's energy from the gas", "definition": "The energy of the saddle less that of the reactants apart. It's negative where the saddle lies below the gas's level.", "eV": {"r²SCAN+rVV10": -0.71, "HSE06-D3(BJ)": -0.72, "rev-vdW-DF2": -0.56, "RPBE": 0.84}, "agreement": "The slab's 3 methods with dispersion agree on the sign, and span 0.16 eV, or 23% of r²SCAN+rVV10's value. RPBE, without dispersion, has the opposite sign to r²SCAN+rVV10."}, {"quantity": "reverse barrier", "definition": "The energy of the saddle less that of the path's end.", "eV": {"r²SCAN+rVV10": 1.2, "HSE06-D3(BJ)": 1.18, "rev-vdW-DF2": 1.18, "RPBE": 1.24}, "agreement": "The slab's 3 methods with dispersion span 0.02 eV, or 2% of r²SCAN+rVV10's value.", "zero_point_term_to_add_eV": {"r²SCAN+rVV10": -0.12}}, {"quantity": "largest rise", "definition": "Each method's own largest rise from one state to a later one, between the reactants and the products, among the states that it calculated. In r²SCAN+rVV10 it's from the adsorbed complex to the saddle.", "eV": {"r²SCAN+rVV10": 0.75, "HSE06-D3(BJ)": 0.87, "rev-vdW-DF2": 0.64, "RPBE": 0.84}, "agreement": "The slab's 3 methods with dispersion span 0.23 eV, or 31% of r²SCAN+rVV10's value.", "zero_point_term_to_add_eV": {"r²SCAN+rVV10": -0.13}}, {"quantity": "adsorption energy", "definition": "The energy of the adsorbed complex less that of the reactants apart. It's negative where the gas binds. The value includes a change in the gas, in which In139–N151 parted. Only places near the reacting sites were searched.", "eV": {"r²SCAN+rVV10": -1.46, "HSE06-D3(BJ)": -1.59, "rev-vdW-DF2": -1.2, "RPBE": 0.2}, "agreement": "The slab's 3 methods with dispersion agree on the sign, and span 0.39 eV, or 27% of r²SCAN+rVV10's value. RPBE, without dispersion, has the opposite sign to r²SCAN+rVV10."}, {"quantity": "reaction energy", "definition": "The energy of the products apart less that of the reactants apart. It's negative where the step releases energy. The surface after was relaxed from this path's end, and may not be in its lowest form.", "eV": {"r²SCAN+rVV10": -1.66, "HSE06-D3(BJ)": -1.63, "rev-vdW-DF2": -1.54, "RPBE": -0.54}, "agreement": "The slab's 3 methods with dispersion agree on the sign, and span 0.12 eV, or 7% of r²SCAN+rVV10's value. RPBE, without dispersion, has the same sign as r²SCAN+rVV10."}, {"quantity": "reaction energy to the lowest product found", "definition": "The same equation's energy, to the lowest product of a separate search over sites and conformers, which a learned potential proposed and DFT relaxed. No path to that product was calculated. This case's series take this value. Its route or site, before it relaxed: at an OH bonded to two In, with the proton of a neighbour, an OH bonded to three In. In it O128 is bonded to In139, In108, In105 and In115; O130 is bonded to H138, In139 and In115; In139 is bonded to O128, C148, C140 and O130. It's the lower of the two in r²SCAN+rVV10, but in RPBE the product of the plain reaction energy lies lower.", "eV": {"r²SCAN+rVV10": -2.21, "HSE06-D3(BJ)": -2.23, "rev-vdW-DF2": -1.82, "RPBE": -0.32}, "agreement": "The slab's 3 methods with dispersion agree on the sign, and span 0.41 eV, or 19% of r²SCAN+rVV10's value. RPBE, without dispersion, has the same sign as r²SCAN+rVV10."}, {"quantity": "reaction energy before anything leaves", "definition": "The energy of the path's end less that of the reactants apart.", "eV": {"r²SCAN+rVV10": -1.9, "HSE06-D3(BJ)": -1.9, "rev-vdW-DF2": -1.74, "RPBE": -0.4}, "agreement": "The slab's 3 methods with dispersion agree on the sign, and span 0.16 eV, or 8% of r²SCAN+rVV10's value. RPBE, without dispersion, has the same sign as r²SCAN+rVV10."}, {"quantity": "desorption energy of what leaves", "definition": "The energy of the products apart less that of the path's end. It includes the surface's relaxation afterwards, and no barrier to it was searched for.", "eV": {"r²SCAN+rVV10": 0.25, "HSE06-D3(BJ)": 0.27, "rev-vdW-DF2": 0.2, "RPBE": -0.14}, "agreement": "The slab's 3 methods with dispersion agree on the sign, and span 0.07 eV, or 28% of r²SCAN+rVV10's value. RPBE, without dispersion, has the opposite sign to r²SCAN+rVV10.", "zero_point_term_to_add_eV": {"r²SCAN+rVV10": -0.04}}], "rate_constants": {"about": "log₁₀ of rates in s⁻¹ over one saddle at one site, by harmonic transition-state theory. Each takes its method's energies, and r²SCAN+rVV10's quantum vibrations of the atoms that the zero-point terms cover, with those under 50 cm⁻¹ raised to that. The spread is that of the methods with dispersion. It isn't the whole error, since tunnelling, other paths, anharmonic motion and the other atoms' entropy are left out. None is given where a barrier is too low for the theory, or from a molecule that the method binds by under 3kT. They haven't been checked against measurements, and aren't rates of growth or etching.", "tables": [{"of": "From the adsorbed complex over the saddle. The molecule can desorb instead, so this doesn't rank gases by how readily they react.", "rates": [{"celsius": 100, "log10_per_second": {"r²SCAN+rVV10": 4.0, "HSE06-D3(BJ)": 2.4, "rev-vdW-DF2": 5.5, "RPBE": null}, "spread_in_decades": 3.1}, {"celsius": 200, "log10_per_second": {"r²SCAN+rVV10": 5.8, "HSE06-D3(BJ)": 4.5, "rev-vdW-DF2": 7.0, "RPBE": null}, "spread_in_decades": 2.5}, {"celsius": 300, "log10_per_second": {"r²SCAN+rVV10": 7.0, "HSE06-D3(BJ)": 5.9, "rev-vdW-DF2": 8.0, "RPBE": null}, "spread_in_decades": 2.1}, {"celsius": 400, "log10_per_second": {"r²SCAN+rVV10": 7.8, "HSE06-D3(BJ)": 6.9, "rev-vdW-DF2": 8.7, "RPBE": null}, "spread_in_decades": 1.8}]}, {"of": "Backwards from the path's end over the saddle. The molecule can desorb instead, so this doesn't rank gases by how readily they react.", "rates": [{"celsius": 100, "log10_per_second": {"r²SCAN+rVV10": -3.1, "HSE06-D3(BJ)": -2.9, "rev-vdW-DF2": -3.0, "RPBE": null}, "spread_in_decades": 0.2}, {"celsius": 200, "log10_per_second": {"r²SCAN+rVV10": -0.1, "HSE06-D3(BJ)": 0.1, "rev-vdW-DF2": 0.0, "RPBE": null}, "spread_in_decades": 0.2}, {"celsius": 300, "log10_per_second": {"r²SCAN+rVV10": 1.9, "HSE06-D3(BJ)": 2.0, "rev-vdW-DF2": 2.0, "RPBE": null}, "spread_in_decades": 0.1}, {"celsius": 400, "log10_per_second": {"r²SCAN+rVV10": 3.2, "HSE06-D3(BJ)": 3.4, "rev-vdW-DF2": null, "RPBE": null}}]}]}, "states": {"about": "All of these are r²SCAN+rVV10's, unless a key names another method. An atom's number is its place in the cell, and a bonded neighbour is any atom within about 1.3 times the sum of the covalent radii, which at a saddle can be a mere contact. Energies count from the surface before the step, with any arriving gas far away. An imaginary wavenumber is from DFT's curvature along a direction that the optimiser's model gave, so its size is a lower limit. Stiff vibrations are the harmonic ones above 1300 cm⁻¹, of the atoms around the reacting bonds alone. A slab's gap and edges are those of the whole thin slab at its k-points, surface states and underside included, so they aren't the material's own. Where a molecule has no bound empty level, its LUMO is a state of its box. The dipole is the whole cell's, and is positive where its positive end is on top.", "in_order": [{"state": "the surface before the step", "is": "a minimum", "lengths_Å": {"O128–H134": 0.96}, "stiff_vibrations_per_cm": [3812], "bonded_neighbours_Å": {"O125": "In105 2.12, In112 2.13, In116 2.17", "O128": "H134 0.96, In108 2.28, In115 2.31, In105 2.43", "H134": "O128 0.96"}, "bader_charges_e": {"O125": -1.26, "O128": -1.26, "H134": 0.57}, "gap_eV": {"r²SCAN+rVV10": 1.77, "HSE06-D3(BJ)": 2.74}, "band_edges_from_the_vacuum_eV": {"r²SCAN+rVV10": {"highest_filled": -5.77, "lowest_empty": -4.0}, "HSE06-D3(BJ)": {"highest_filled": -6.43, "lowest_empty": -3.69}}, "dipole_e_Å": 0.02}, {"state": "the arriving gas", "is": "a molecule of InC₇H₁₈N", "lengths_Å": {"In139–C144": 2.18}, "stiff_vibrations_per_cm": [1454, 1458, 3024, 3100, 3107], "bonded_neighbours_Å": {"In139": "C144 2.18, C140 2.18, C148 2.20, N151 2.41", "C144": "H147 1.09, H145 1.09, H146 1.09, In139 2.18"}, "bader_charges_e": {"In139": 1.26, "C144": -0.37}, "homo_lumo_gap_eV": {"r²SCAN+rVV10": 4.9, "HSE06-D3(BJ)": 5.14}}, {"state": "the adsorbed complex", "is": "a minimum off the path, the lowest that was found with the gas whole, which may lie at another site", "energy_eV": -1.46, "lengths_Å": {"In139–C144": 2.18, "In139–O125": 2.27, "N151–H135": 1.64}, "stiff_vibrations_per_cm": [1440, 1464, 3008, 3092, 3118, 3729], "bonded_neighbours_Å": {"O125": "In112 2.19, In105 2.20, In116 2.27, In139 2.27", "H135": "O129 1.03", "In139": "C144 2.18, C140 2.21, C148 2.23, O125 2.27", "C144": "H145 1.09, H147 1.09, H146 1.09, In139 2.18", "N151": "C153 1.46, C152 1.47, C150 1.47"}, "bader_charges_e": {"O125": -1.28, "H135": 0.61, "In139": 1.31, "C144": -0.39, "N151": -1.05, "sum over the atoms from the gas": 0.0}, "gap_eV": {"r²SCAN+rVV10": 1.09, "HSE06-D3(BJ)": 1.86}, "dipole_e_Å": -0.17, "other_bonds_since_the_reactants": "In139–N151 parted"}, {"state": "the path's start", "is": "a minimum", "energy_eV": -1.34, "lengths_Å": {"H134–C144": 2.31, "In139–O128": 3.89, "O128–H134": 0.97, "In139–C144": 2.2, "In139–O125": 2.27}, "other_bonds_since_the_reactants": "In139–N151 parted"}, {"state": "the saddle", "is": "a saddle", "energy_eV": -0.71, "lengths_Å": {"H134–C144": 1.38, "In139–O128": 3.48, "O128–H134": 1.27, "In139–C144": 2.5, "In139–O125": 2.17}, "angles_deg": {"O128–H134–C144": 160, "In139–C144–H134": 77, "H134–O128–In139": 36, "C144–In139–O128": 48}, "imaginary_wavenumber_per_cm": 1208, "stiff_vibrations_per_cm": [1434, 1468, 1540, 2966, 3030, 3100], "bonded_neighbours_Å": {"O125": "In139 2.17, In112 2.25, In105 2.25, In116 2.28", "O128": "In108 2.20, In105 2.24, In115 2.27", "H134": "C144 1.38", "In139": "C140 2.16, C148 2.19, C144 2.50, O125 2.17", "C144": "H145 1.09, H147 1.10, H146 1.10, H134 1.38, In139 2.50"}, "bader_charges_e": {"O125": -1.29, "O128": -1.26, "H134": 0.44, "In139": 1.38, "C144": -0.42}, "gap_eV": {"r²SCAN+rVV10": 1.72, "HSE06-D3(BJ)": 2.57}, "dipole_e_Å": 0.18, "other_bonds_since_the_reactants": "In139–N151 parted"}, {"state": "the path's end", "is": "a minimum", "energy_eV": -1.9, "lengths_Å": {"H134–C144": 1.09, "In139–O128": 2.23, "O128–H134": 2.6, "In139–C144": 4.27, "In139–O125": 2.28}, "bonded_neighbours_Å": {"O125": "In105 2.23, In116 2.26, In112 2.27, In139 2.28", "O128": "In108 2.20, In139 2.23, In105 2.26, In115 2.45", "H134": "C144 1.09", "In139": "C140 2.16, C148 2.19, O128 2.23, O125 2.28", "C144": "H145 1.09, H147 1.09, H146 1.09, H134 1.09"}, "bader_charges_e": {"O125": -1.28, "O128": -1.29, "H134": 0.0, "In139": 1.4, "C144": -0.04}, "gap_eV": {"r²SCAN+rVV10": 1.74, "HSE06-D3(BJ)": 2.54}, "dipole_e_Å": 0.13, "other_bonds_since_the_reactants": "In139–N151 parted"}, {"state": "the surface after the step", "is": "a minimum", "lengths_Å": {"In139–O128": 2.23, "In139–O125": 2.28}, "bonded_neighbours_Å": {"O125": "In105 2.23, In116 2.26, In112 2.27, In139 2.28", "O128": "In108 2.20, In139 2.23, In105 2.27, In115 2.44", "In139": "C140 2.16, C148 2.19, O128 2.23, O125 2.28"}, "bader_charges_e": {"O125": -1.28, "O128": -1.29, "In139": 1.41}, "gap_eV": {"r²SCAN+rVV10": 1.73, "HSE06-D3(BJ)": 2.53}, "band_edges_from_the_vacuum_eV": {"r²SCAN+rVV10": {"highest_filled": -5.6, "lowest_empty": -3.87}, "HSE06-D3(BJ)": {"highest_filled": -6.11, "lowest_empty": -3.58}}, "dipole_e_Å": 0.14, "other_bonds_since_the_reactants": "In139–N151 parted"}, {"state": "the leaving gas", "is": "a molecule of CH₄", "lengths_Å": {"H134–C144": 1.09}, "bonded_neighbours_Å": {"H134": "C144 1.09", "C144": "H145 1.09, H146 1.09, H134 1.09, H147 1.09"}, "bader_charges_e": {"H134": 0.0, "C144": 0.02}, "homo_lumo_gap_eV": {"r²SCAN+rVV10": 9.74, "HSE06-D3(BJ)": 10.18}}]}, "structures": {"about": "Positions in Å of the reacting groups and the atoms that hold them, with the vacuum along +z. The slab is periodic in its plane, so two bonded atoms may be printed a cell apart. The minima and saddles are r²SCAN+rVV10's.", "the path's start": "In105 5.35 9.45 14.10; In108 7.18 12.39 14.23; In112 7.29 6.26 14.46; In115 3.68 12.58 14.46; In116 8.80 9.33 14.49; O125 6.91 8.32 15.18; O128 5.47 11.45 15.37; H134 5.50 11.24 16.31; In139 6.61 8.35 17.42; C140 6.40 6.21 17.81; H141 6.42 6.06 18.89; H142 7.23 5.62 17.39; H143 5.47 5.80 17.41; C144 4.87 9.63 17.84; H145 4.14 9.60 17.03; H146 4.39 9.20 18.72; H147 5.10 10.67 18.10; C148 8.62 9.05 18.09; C149 8.72 9.95 19.32; C150 8.46 11.42 19.04; N151 9.30 12.02 17.99; C152 10.73 11.74 18.16; C153 9.10 13.46 17.99; H154 9.14 8.10 18.30; H155 9.17 9.52 17.27; H156 8.01 9.64 20.10; H157 9.71 9.86 19.79; H158 7.42 11.55 18.72; H159 8.59 11.99 19.98; H160 11.10 12.08 19.14; H161 11.29 12.26 17.38; H162 10.92 10.67 18.06; H163 9.62 13.91 17.14; H164 9.48 13.92 18.92; H165 8.03 13.68 17.94", "the saddle": "In105 5.33 9.52 14.06; In108 7.14 12.35 14.27; In112 7.30 6.25 14.44; In115 3.72 12.55 14.50; In116 8.79 9.33 14.47; O125 6.88 8.33 15.19; O128 5.48 11.37 15.33; H134 5.41 10.88 16.50; In139 6.33 8.61 17.27; C140 4.82 7.15 17.76; H141 4.77 6.97 18.84; H142 5.05 6.22 17.24; H143 3.87 7.54 17.40; C144 4.92 10.61 17.76; H145 3.90 10.24 17.62; H146 5.28 10.23 18.72; H147 4.87 11.69 17.92; C148 8.31 9.02 18.11; C149 8.47 9.92 19.34; C150 8.39 11.41 19.05; N151 9.32 11.90 18.02; C152 10.70 11.47 18.23; C153 9.27 13.36 17.98; H154 8.69 8.02 18.34; H155 8.93 9.41 17.30; H156 7.70 9.70 20.09; H157 9.42 9.71 19.84; H158 7.38 11.67 18.71; H159 8.57 11.96 19.99; H160 11.08 11.80 19.21; H161 11.33 11.91 17.45; H162 10.78 10.39 18.16; H163 9.86 13.73 17.14; H164 9.65 13.80 18.91; H165 8.23 13.67 17.86", "the path's end": "In105 5.35 9.50 14.00; In108 7.15 12.33 14.27; In112 7.28 6.30 14.47; In115 3.73 12.54 14.52; In116 8.79 9.34 14.47; O125 6.86 8.40 15.21; O128 5.62 11.24 15.41; H134 5.52 12.88 17.43; In139 6.14 9.71 16.94; C140 4.16 9.30 17.68; H141 4.04 9.66 18.70; H142 3.96 8.22 17.65; H143 3.44 9.80 17.03; C144 5.13 13.71 18.01; H145 4.53 13.32 18.83; H146 5.94 14.31 18.42; H147 4.51 14.33 17.36; C148 8.06 9.49 17.97; C149 8.36 10.26 19.24; C150 8.48 11.76 19.04; N151 9.40 12.17 17.97; C152 10.75 11.63 18.15; C153 9.47 13.63 17.93; H154 8.04 8.41 18.18; H155 8.86 9.64 17.24; H156 7.58 10.10 19.99; H157 9.29 9.89 19.70; H158 7.50 12.18 18.78; H159 8.78 12.24 19.99; H160 11.18 11.92 19.12; H161 11.39 12.01 17.35; H162 10.74 10.54 18.08; H163 10.09 13.95 17.09; H164 9.91 14.03 18.86; H165 8.47 14.04 17.83"}, "notes_on_the_results": {"doubts": ["The path starts where In139–N151 parted already. No path up to there was converged, so a higher saddle may come first."]}, "run_times": ["search for the step's paths with the learned potential PET-MAD and D3(BJ) (165 atoms): 11,781 s on 16 vCPUs (AMD EPYC).", "first guesses at the step's saddles with the learned potential PET-MAD and D3(BJ) (165 atoms): 1,052 s on 16 vCPUs (AMD EPYC).", "searches for saddles and their ends with a learned potential, and not DFT, 3 runs (165 atoms): 47 to 432 s each on one shared H100.", "turning groups about their bonds, with no energies: 4 s on 4 vCPUs (AMD EPYC).", "relaxations with a learned potential, and not DFT, 2 runs (160 to 165 atoms): 38 to 51 s each on one shared H100.", "checks of the proposed structures with the learned potential PET-MAD and D3(BJ), 2 runs (165 atoms): 95 to 455 s each on 8 vCPUs (AMD EPYC).", "r²SCAN+rVV10 relaxation in our DFT code, with the learned potential PET-MAD choosing the steps, 10 runs (138 to 165 atoms): 40 to 233 s each on 16 vCPUs (AMD EPYC, Intel Xeon).", "r²SCAN+rVV10 single point in our DFT code, with a search for lower electronic states, 13 runs (138 to 165 atoms): 114 to 372 s each on 16 vCPUs (AMD EPYC, Intel Xeon).", "r²SCAN+rVV10 relaxation of a molecule in our DFT code, with the learned potential PET-MAD choosing the steps, 3 runs (5 to 27 atoms): 15 to 97 s each on 8 vCPUs (AMD EPYC, Intel Xeon).", "r²SCAN+rVV10 single point of a molecule in our DFT code, with a search for lower electronic states, 3 runs (5 to 27 atoms): 17 to 103 s each on 8 vCPUs (AMD EPYC, Intel Xeon).", "r²SCAN+rVV10 search for saddles and their ends in our DFT code, with the learned potential PET-MAD choosing the steps, 3 runs (165 atoms): 1,770 to 8,430 s each on 16 vCPUs (AMD EPYC, Intel Xeon).", "search for the lowest product with the learned potential PET-MAD and D3(BJ) (165 atoms): 1,225 s on 16 vCPUs (AMD EPYC).", "rev-vdW-DF2 single point in our DFT code, with a search for lower electronic states, 2 runs (138 to 160 atoms): 73 to 189 s each on 16 vCPUs (AMD EPYC, Intel Xeon).", "RPBE single point in our DFT code, with a search for lower electronic states, 2 runs (138 to 160 atoms): 128 to 214 s each on 16 vCPUs (Intel Xeon).", "HSE06-D3(BJ) single point in our DFT code, with a search for lower electronic states (160 atoms): 21 s on one H100.", "ωB97M-V single point in our DFT code, with a search for lower electronic states (160 atoms): 46 s on one H100.", "rev-vdW-DF2 single point of a molecule in our DFT code, with a search for lower electronic states, 2 runs (5 to 27 atoms): 17 to 35 s each on 8 vCPUs (AMD EPYC).", "RPBE single point of a molecule in our DFT code, with a search for lower electronic states, 2 runs (5 to 27 atoms): 9 to 54 s each on 8 vCPUs (AMD EPYC, Intel Xeon).", "HSE06-D3(BJ) single point of a molecule in our DFT code, with a search for lower electronic states (27 atoms): 32 s on 16 vCPUs (AMD EPYC).", "HSE06-D3(BJ) single point of a molecule in our DFT code, with a search for lower electronic states (5 atoms): 17 s on 8 vCPUs (AMD EPYC).", "HSE06-D3(BJ) single point in our DFT code, with a search for lower electronic states (138 atoms): 16 s on one H200.", "rev-vdW-DF2 single points on 4 structures in our DFT code, with a search for lower electronic states (165 atoms): 494 s on 16 vCPUs (Intel Xeon).", "RPBE single points on 4 structures in our DFT code, with a search for lower electronic states (165 atoms): 320 s on 16 vCPUs (Intel Xeon 6975P-C).", "HSE06-D3(BJ) single points on 4 structures in our DFT code, with a search for lower electronic states (165 atoms): 84 s on one H100.", "r²SCAN+rVV10 force constants by finite differences in our DFT code, 5 runs (138 to 165 atoms): 652 to 1,832 s each on 16 vCPUs (AMD EPYC, Intel Xeon).", "r²SCAN+rVV10 force constants by finite differences in our DFT code, 2 runs (5 to 27 atoms): 89 to 478 s each on 8 vCPUs (AMD EPYC)."]}